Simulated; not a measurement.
{"formula": "BaZrWO6", "space_group": "P-31c", "property": "barrier to an ion's migration", "of": {"ion": "Ba", "charge": 2, "mechanism": "interstitial", "path": "the easiest"}, "method": {"name": "HSE06 in a supercell, on paths from nudged elastic bands in the learned potential PET-MAD", "program": "The DFT code, with UPET 0.3.1 and ASE 3.30 for the paths", "known_error": "In our tests on 21 barriers of charged defects in insulators, nearly all of them vacancies, HSE06 missed the measured one by 0.16 eV on average and was too low in 17, where r²SCAN missed by 0.13 eV."}, "notes": ["The barrier is the least energy, above the lowest form of one isolated interstitial, at which the hops that were found join into an endless path. The energy to make the interstitial, its binding to other defects, and zero-point motion are left out.", "The supercell has 54 atoms and repeats every 9.4 Å, with the crystal's lattice held. The interstitial is made by adding Ba²⁺, against a uniform background charge, so no polaron goes with it. The lattice is r²SCAN's, and HSE06's own could give another barrier. The potential has no notion of charge, so its own energies may be those of another charge.", "The potential's own figures and the hops' lengths come from structures that the learned potential PET-MAD relaxed and DFT didn't. The potential was trained on r²SCAN, and has no notion of charge.", "HSE06 samples the supercell's whole zone with one special k-point.", "The search follows a limited number of forms and hops, and can miss a lower path.", "Fixed settings of the search for hops, unless a run says otherwise: BFGS relaxes the defect's forms to 0.015 eV/Å or for 150 steps, whichever comes first. Each hop is first relaxed halfway along, in up to 5 of the roomiest ways past the atoms in between. Only hops that may bear on a barrier, and a few more, get a band, by one of those ways. Another way gets one only if its middle lies below that band's top, so a lower way can be missed. A band starts with 5 to 9 images between its ends, and has springs of 1 eV/Å² and the improved tangent. FIRE moves it to 0.3 eV/Å or for 25 steps, and then, with its top image climbing and looser limits for the others, to 0.04 eV/Å or for 80 steps. A band that passes a resting place is split there. A top image that hasn't settled is then moved on its own, by BFGS. A hop is given up if its ends relax to other places, if over 0.12 eV/Å is left on its top image, or if an atom jumps over 2.2 Å between images. In a larger cell BFGS relaxes each form and saddle to 0.01 eV/Å or for 110 steps, with a saddle kept from moving along its unstable mode, or along its band if none is found. It counts as lost there if its fastest atom's distance to one of its 4 nearest neighbours changes by over 0.3 Å. Any band still running 120 minutes into the search is stopped, and so is any relaxation at 180 minutes.", "Fixed settings of the denser bands in PET-MAD: up to 12 hops that still have no saddle, and may decide the easiest path or the barrier that was asked for, get such bands from two starts, and keep the lower. Those have 7 to 35 images between their ends, whatever number the run has set, and springs of 5 eV/Å². FIRE moves them whole for up to 250 steps, and only then do their top images climb, by BFGS. They are given up 220 minutes into the search, and in this potential the search's other two limits on time are 180 minutes longer than usual.", "Fixed settings of DFT's correction of a hop: it takes up to 10 quasi-Newton steps, which start from the potential's force constants and move no atom over 0.2 Å. They end once the next is predicted to change the energy by under 0.02 eV, or 0.06 after the last that is allowed, and that change is added. A saddle whose first forces reach 0.15 eV/Å (rms) is also tested by a step off it, if any step is left. HSE06 takes its own such steps after the semilocal functional's, from that one's geometry and force constants wherever it has settled the cell.", "The values leave out spin–orbit coupling.", "The remaining notes are on the crystal's structure and ground state.", "In a wide-gap oxide of Ti, V, Nb, Ta, Mo or W, the gap in r²SCAN is typically 0 to 15% below the measured edge of absorption, by our tests."], "caution": "Some of these results are doubtful; see the notes after them.", "values": {"barrier_eV": 0.9, "path_crosses_the_crystal": "in the ab plane", "hops_calculated_in_DFT": [{"between": "two like interstitial sites", "length_Å": 3.12, "direction": "along ⟨1 −1 0⟩", "saddle_above_the_lowest_form_eV": 0.9}, {"between": "two like interstitial sites", "atoms_move_by_Å": [3.12, 3.12], "saddle_above_the_lowest_form_eV": 1.1}], "neighbours_of_the_moving_ion": {"at_the_limiting_saddle": "2 O at 2.41 Å, 8 more O at 2.85 to 3.49 Å and 2 W at 3.52 Å", "nearest_other_atom_there": "Ba at 3.45 Å", "nearest_O_there_had_they_not_moved": "1.81 Å"}, "by_the_learned_potential_alone": {"barrier_without_size_correction_eV": 0.7, "energies_along_the_limiting_hop_without_size_correction_eV": [0.01, 0.1, 0.39, 0.7, 0.39, 0.1, 0.0], "limiting_hop_bows_by_Å": 0.0}}, "structure": {"cell": {"a": 5.416, "c": 11.268}, "sites": [["Ba", "2b", 0, 0, 0], ["Zr", "2c", "1/3", "2/3", 0.25], ["W", "2d", "2/3", "1/3", 0.25], ["O", "12i", 0.0226, 0.4018, 0.6517]], "relaxed_in": "r²SCAN", "starting_structure": "a calculated one from the Alexandria database"}, "ground_state": {"method": "r²SCAN", "program": "dft", "energy_above_hull_meV_per_atom": 91, "magnetic_order": "none"}, "notes_on_the_results": {"notes": ["As the potential relaxes it in this supercell, without DFT, the interstitial is at (0.33, 0.67, 0.00), with 6 O at 2.56 to 2.59 Å, 1 W at 3.30 Å, 1 Zr at 3.32 Å and 3 Ba at 3.68 Å.", "The barrier isn't corrected for the strain between the defect and its periodic copies, which is often worth 0.1 eV. The potential's correction, from a cell of 324 atoms (16.2 Å), wasn't applied, since its energies shift there against each other by up to 0.31 eV, which is more than strain would explain, so the cell's size may matter more than usual. With the larger cell's energies, the potential's own barrier would go from 0.70 to 0.58 eV. No elastic band was run there, and its forms and saddles were only relaxed again, so one of them may have turned into another. By a sum over point charges, the charge's interaction with its copies makes the barrier too high by about 1.5 eV divided by the static permittivity, which wasn't calculated.", "For comparison, r²SCAN by the DFT code puts the limiting saddle 0.77 eV above the same form of the interstitial, in the same supercell, where HSE06 has 0.90.", "On the interstitial as r²SCAN had relaxed it, HSE06 found forces of 0.25 eV/Å (rms), and took 1 step, which moved atoms by up to 0.06 Å. On the saddle as r²SCAN had relaxed it, HSE06 found forces of 0.25 eV/Å (rms), and took 1 step, which moved atoms by up to 0.05 Å.", "Of 5 candidate hops, the potential has a finished band for each. With no correction for the cell's size, it has the limiting hop's top at 0.70 eV. The lowest hops that this calculation left to the potential are one of 5.72 Å along c, with its top at 3.62 eV by a path that bows 3.1 Å; one of 5.55 Å along c, at 3.63 eV by a path that bows 3.1 Å.", "HSE06's barrier was sought only for the easiest path. In the semilocal functional, the easiest path takes 0.65 eV, and joining hops into one network in all three directions takes 3.53 eV, by a calculation that rests partly on structures which only the potential relaxed. The search tries no hop longer than 6.3 Å, and the 3.53 eV hop is nearly that long, so it may have missed a lower path. As the potential relaxes it, the path of the 3.53 eV hop bows 3.1 Å, so there may be other ways between its ends, which weren't followed.", "In the supercell the potential has 0.70 eV for the saddle that limits its own easiest path, and on the same structures, with no atom moved, a second potential, PET-OMat, has 0.81 eV."]}, "run_times": {"this_property": ["HSE06 single point, 9 runs: from 15 s to 54 s (both of those: 55 atoms, 1 k-point, charged cell) on 16 vCPUs, summing to 3.9 min.", "r²SCAN single point, 9 runs: from 6 s (18 atoms, 12 k-points) to 26 s (55 atoms, 1 k-point, charged cell) on 4 vCPUs, summing to 2.5 min.", "The learned potential PET-MAD, relaxations and nudged elastic bands for an interstitial's hops, then single points of the smaller cell in PET-OMat (55 atoms, at least 5 paths, minima and saddles relaxed again with 325 atoms): 11 min on 16 vCPUs (AMD EPYC).", "The learned potential PET-MAD, finite-difference Hessian to precondition DFT's steps, 3 runs (55 atoms): 35 to 57 s each on 4 vCPUs, summing to 2.1 min.", "Together these used 4.2 vCPU-hours."]}}